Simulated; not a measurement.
{"series": "Scattering at the faces of NiAl (CsCl type), with one adsorbed Ti in the cell", "what_changes": "the face", "about": "These values are gathered from the members' own records, and the series may have further members that aren't given here. A pair of members is compared in the methods that have both. The methods disagree on it if two put it in opposite orders, each by more than any stated margin, and it's otherwise too close to tell if one is within that margin. Signs are counted likewise. A percentage is null where the mean size is within the margin. Agreement between methods doesn't show that they're right.", "quantities": [{"quantity": "the defect's cross-section, in Å²", "methods_and_checks": ["Plane-wave PAW DFT in the DFT code gave the probabilities with which the face reflects each Bloch state at the Fermi level of a half-infinite crystal into each other one. Boltzmann's equation then gave what that costs a current along the face, with the crystal's own band velocities and one mean free path for all states. Nothing is fitted. Structures were relaxed in r²SCAN (with rVV10 under a sheet), in cells about 1 nm wide, but for steps and ordered layers. A learned potential first relaxed any defects and roughness, and annealed or melted any cover that was laid at random, which may have ordered. All methods share those structures. Faces and their endings were chosen by their geometry, and not by their energies. drift_lost is 0 for a face that keeps every electron's velocity along it, and 1 for a diffuse one, and it passes 1 where electrons are turned back. One minus it is the specularity that gives a thick film the same resistivity under Fuchs' boundary condition on this crystal's own Fermi surface. That isn't the one that the free-electron formula would fit, nor the share that keeps its wavevector. The added resistivity times the thickness is for one such face on a film that is much thicker than the mean free path, and doesn't depend on that path. Both are means over the current's directions in the face, unless one is named. A point defect's cross-section is the rise in drift_lost over the flat bare face's, times the area for each defect. The atoms are frozen. Left out are roughness on scales beyond the cell, any conduction by surface states or by a covering layer itself, collisions while an electron lingers at the face, and a thin film's own quantised bands. This method missed its lab check. The main method differed from 14 measured rises in resistivity of thin single-crystal films, of 6 elemental metals, by a factor of 1.8 on average (all too low), with a guessed roughness or cover and the other face diffuse. In the one magnet it was over fourfold too low. It differed from 12 measured effects of covering or roughening a face by a factor of 2.0 on average, and on differences between one metal's covers did hardly better than predicting none. Nearly all of those measurements are from one laboratory. No compound has a firm check. Earlier calculations of scattering at faces missed too. For adsorbates in eight small cells, a cutoff of 570 eV, a thicker slab and a denser self-consistent mesh each moved drift_lost by at most 1.5%, four times the summed k-points by at most 3% (but one bare face's by 7%), and a deeper and finer relaxation by at most 6%. Cells 1.5 times as wide moved it by at most 3% for four rough faces and by +13% for an oxidised one, and raised four lone adsorbates' cross-sections by 0 to 23%. A smearing of 0.2 eV can itself change a face's reflections. Quantum wave packets, in tight-binding models fitted to DFT, were run on wide unrelaxed films 4 to 10 nm thick, with a lifetime of 15 fs. Their rise over the bulk's resistivity was the following multiple of this model's for the same finite film: 1.07 to 1.4 for rough Cu(111) and Cu(100), 1.4 to 1.6 for rough Rh(111), 1.6 to 2.4 for rough Mo(100), 0.8 to 0.9 for flat Cu(111), 1.2 to 1.3 for flat Rh(111), and 1.6 to 1.9 for flat Mo(100). On flat Cu(100) they gave a rise of 2 to 4%, where this model gives under 0.5%."], "members": [{"member": "NiAl(100), ending in Al", "note": "It has one in each 131 Å².", "r²SCAN": 41.0, "PBEsol": 44.8, "LAK": 41.9}, {"member": "NiAl(110)", "note": "It has one in each 93 Å².", "r²SCAN": 32.2, "PBEsol": 33.7, "LAK": 30.0}], "agreement": {"margin": 1.5, "all methods": {"on_each_member's_sign": {"agree": 2, "disagree": 0}, "on_each_pair's_order": {"agree": 1, "disagree": 0}}, "PBEsol against r²SCAN": {"on_each_member's_sign": {"agree": 2, "disagree": 0}, "on_each_pair's_order": {"agree": 1, "disagree": 0}, "mean_difference": 2.65, "mean_absolute_difference_as_percent_of_the_mean_size": 7.2, "mean_absolute_difference_in_changes_between_members_as_percent_of_their_mean_size": 26.1}, "LAK against r²SCAN": {"on_each_member's_sign": {"agree": 2, "disagree": 0}, "on_each_pair's_order": {"agree": 1, "disagree": 0}, "mean_difference": -0.65, "mean_absolute_difference_as_percent_of_the_mean_size": 4.2, "mean_absolute_difference_in_changes_between_members_as_percent_of_their_mean_size": 35.2}}}, {"quantity": "the rise in resistivity times thickness for one defect on each nm², in µΩ cm nm", "methods_and_checks": ["Plane-wave PAW DFT in the DFT code gave the probabilities with which the face reflects each Bloch state at the Fermi level of a half-infinite crystal into each other one. Boltzmann's equation then gave what that costs a current along the face, with the crystal's own band velocities and one mean free path for all states. Nothing is fitted. Structures were relaxed in r²SCAN (with rVV10 under a sheet), in cells about 1 nm wide, but for steps and ordered layers. A learned potential first relaxed any defects and roughness, and annealed or melted any cover that was laid at random, which may have ordered. All methods share those structures. Faces and their endings were chosen by their geometry, and not by their energies. drift_lost is 0 for a face that keeps every electron's velocity along it, and 1 for a diffuse one, and it passes 1 where electrons are turned back. One minus it is the specularity that gives a thick film the same resistivity under Fuchs' boundary condition on this crystal's own Fermi surface. That isn't the one that the free-electron formula would fit, nor the share that keeps its wavevector. The added resistivity times the thickness is for one such face on a film that is much thicker than the mean free path, and doesn't depend on that path. Both are means over the current's directions in the face, unless one is named. A point defect's cross-section is the rise in drift_lost over the flat bare face's, times the area for each defect. The atoms are frozen. Left out are roughness on scales beyond the cell, any conduction by surface states or by a covering layer itself, collisions while an electron lingers at the face, and a thin film's own quantised bands. This method missed its lab check. The main method differed from 14 measured rises in resistivity of thin single-crystal films, of 6 elemental metals, by a factor of 1.8 on average (all too low), with a guessed roughness or cover and the other face diffuse. In the one magnet it was over fourfold too low. It differed from 12 measured effects of covering or roughening a face by a factor of 2.0 on average, and on differences between one metal's covers did hardly better than predicting none. Nearly all of those measurements are from one laboratory. No compound has a firm check. Earlier calculations of scattering at faces missed too. For adsorbates in eight small cells, a cutoff of 570 eV, a thicker slab and a denser self-consistent mesh each moved drift_lost by at most 1.5%, four times the summed k-points by at most 3% (but one bare face's by 7%), and a deeper and finer relaxation by at most 6%. Cells 1.5 times as wide moved it by at most 3% for four rough faces and by +13% for an oxidised one, and raised four lone adsorbates' cross-sections by 0 to 23%. A smearing of 0.2 eV can itself change a face's reflections. Quantum wave packets, in tight-binding models fitted to DFT, were run on wide unrelaxed films 4 to 10 nm thick, with a lifetime of 15 fs. Their rise over the bulk's resistivity was the following multiple of this model's for the same finite film: 1.07 to 1.4 for rough Cu(111) and Cu(100), 1.4 to 1.6 for rough Rh(111), 1.6 to 2.4 for rough Mo(100), 0.8 to 0.9 for flat Cu(111), 1.2 to 1.3 for flat Rh(111), and 1.6 to 1.9 for flat Mo(100). On flat Cu(100) they gave a rise of 2 to 4%, where this model gives under 0.5%."], "members": [{"member": "NiAl(100), ending in Al", "note": "It has one in each 131 Å².", "r²SCAN": 4.66, "PBEsol": 5.13, "LAK": 4.73}, {"member": "NiAl(110)", "note": "It has one in each 93 Å².", "r²SCAN": 4.46, "PBEsol": 4.64, "LAK": 4.17}], "agreement": {"margin": 0.2, "all methods": {"on_each_member's_sign": {"agree": 2, "disagree": 0}, "on_each_pair's_order": {"agree": 0, "disagree": 0, "too_close_to_tell": 1}}, "PBEsol against r²SCAN": {"on_each_member's_sign": {"agree": 2, "disagree": 0}, "on_each_pair's_order": {"agree": 0, "disagree": 0, "too_close_to_tell": 1}, "mean_difference": 0.325, "mean_absolute_difference_as_percent_of_the_mean_size": 7.1, "mean_absolute_difference_in_changes_between_members_as_percent_of_their_mean_size": 145.0}, "LAK against r²SCAN": {"on_each_member's_sign": {"agree": 2, "disagree": 0}, "on_each_pair's_order": {"agree": 0, "disagree": 0, "too_close_to_tell": 1}, "mean_difference": -0.11, "mean_absolute_difference_as_percent_of_the_mean_size": 3.9, "mean_absolute_difference_in_changes_between_members_as_percent_of_their_mean_size": 180.0}}}]}